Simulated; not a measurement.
{"conductor": "Mo (bcc)", "grain_boundary": "asymmetric 70.5° tilt boundary about [110], (0 0 1)/(-2 2 1)", "series": ["Asymmetric tilt boundaries about [110] in Mo (bcc)", "The asymmetric 70.5° tilt boundary about [110], (0 0 1)/(-2 2 1) in cubic conductors"], "method_of_the_energies": "Plane-wave PAW DFT in our DFT code, at 0 K, without vibrations or spin–orbit coupling. The periodic cell has 120 atoms, and two boundaries about 16 Å apart, which an inversion makes alike. r²SCAN relaxed its atoms (to 0.015 eV/Å, on a coarser mesh, and without the program's test for saddles) and its third vector. The energies are single points on a mesh of 34 k-points in the whole zone, in a single layer along the normal, with a Gaussian smearing of 0.15 eV extrapolated to none, and with the search for lower electronic states on. Those in PBEsol and RPBE are on r²SCAN's structures, scaled evenly to each method's own bulk volume. The plane waves fade out smoothly around 450 eV in r²SCAN, 450 eV in PBEsol and 450 eV in RPBE. The boundary's energy is the excess over the perfect crystal, on the same k-points in the plane, so that much of their error cancels.", "method_of_the_resistance": "Landauer transmission at zero bias between two semi-infinite perfect crystals, from plane-wave PAW DFT in our DFT code, in r²SCAN, PBEsol and LAK (the meta-GGA of Lebeda, Aschebrock and Kümmel), all on one structure. The junction's potential comes from a slab of 178 atoms, with about 15 Å or more of each crystal, k-points that span 38 Å or more, a Gaussian smearing of 0.1 eV and no search for lower electronic states. Each crystal's potential comes from a bulk run of its own. The plane waves fade out smoothly around 450 eV in r²SCAN, 300 eV in PBEsol and 570 eV in LAK. The conductance per area, G, is averaged over the electrons' energies at 300 K, with the atoms at rest, and is summed over 86 inequivalent k-points in r²SCAN, on a fixed mesh of 14×12. With G₁ and G₂ the perfect crystals' ballistic conductances, the specific resistance is 1/G − (1/G₁ + 1/G₂)/2, a formula that takes the arriving electrons' directions to be randomised. 1 fΩ m² is 10⁻¹⁵ Ω m². The junction is one boundary of the periodic cell, cut midway to the next on each side, and not relaxed again. The program's second, refined self-consistent run was left out.", "structure_found_by": "Learned potentials only proposed the structures. 2 independent searches, and one more from their best, made 7,934 trials on the learned NEP89 and PET-MAD-XS, many with annealing, that varied the grains' slide and the boundary's number of atoms. The learned PET-MAD ranked the best. r²SCAN relaxed 5 candidates, and this is the lowest that ended soundly, as the relaxation's mesh ranked them. No larger repeat was tried, and the search kept the boundary to a layer about 10 Å thick.", "tests": "These tests began from our usual meshes, which have a single layer of k-points along the normal. We tested one randomly drawn high-angle boundary in each of nine conductors, in r²SCAN. Grains about 1.7 times as thick changed the energy by at most 3%. Outside MoSi2, they changed the resistance by 4% in Cu and by under 2% in the rest. In six, 18 Å of each crystal in place of 11, and a finer sum over k-points, each changed the resistance by under 1%. MoSi2's changed by 7% with a longer slab and by 2% with a finer sum. Searches twice as long, from other seeds, changed the energy by at most 1.9% for eight boundaries in elemental metals and eight in compounds, but two of their resistances by 5 and 9%. For one boundary each in CoAl, RhAl, IrAl, NiSi and NiSi2, 22 Å of each crystal in place of 15 changed the resistance by at most 0.4%, though a crystal's potential had strayed by up to 0.5 eV. On 15 ordered grain boundaries in 11 conductors, 25 Å of each crystal in the slab changed the resistance by at most 0.5%. As a second code, SIESTA with TBtrans repeated 21 of our smaller general boundaries and faults in PBEsol, on the same structures and by the same formula. Of those, 9 had guests, and all were drawn at random. Our DFT code's whole resistance differed from SIESTA's by a median 0.9%, and by at most 19%.", "lab_check": "This method missed its lab check. As a share of what measured polycrystals show for each boundary crossed, which is itself uncertain by up to twofold, the median resistance of three to five clean general boundaries was about 110% in Al, 30% in Cu and 30% in Ni. Against less certain measurements it was about 110% in Ag, 50% in Au and 90% in Mo. In Zn the search gave too few boundaries to compare. Earlier studies by this method missed too, as real boundaries in bulk metals resisted more than the calculated ones. These energies haven't been compared with measurements.", "geometry": {"chosen": "As one of a series of tilts about [110], with unlike planes on the two sides.", "lower grain": {"plane": "(0 0 1)", "along_x": "[1 -2 0]"}, "upper grain": {"plane": "(-2 2 1)", "along_x": "[0 -1 2]"}, "disorientation_deg": 60.0, "that_smallest_equivalent_rotation's_axis_from_the_boundary's_normal_deg": 55, "sigma": 3, "largest_strain_of_either_grain_in_the_plane_percent": 0.0, "r²SCAN_lattice_constants_A": [3.151, 3.151, 3.151]}, "energy_J_m2": {"r²SCAN": 1.42, "PBEsol": 1.36, "RPBE": 1.25}, "resistance": {"r²SCAN": {"specific_resistance_fOhm_m2": 0.876, "conductance_per_fOhm_m2": 0.5892, "perfect_crystal's_ballistic_conductance_per_fOhm_m2": {"lower grain": 1.24, "upper grain": 1.19}, "percent_of_channels_reflected": {"lower grain": 52.7, "upper grain": 50.5}, "percent_that_must_reflect_for_want_of_a_channel_at_the_same_wavevector_of_this_cell": {"lower grain": 9.0, "upper grain": 5.0}, "change_in_the_resistance_on_every_other_k_point_percent": -1.8}, "PBEsol": {"specific_resistance_fOhm_m2": 0.848, "conductance_per_fOhm_m2": 0.6078, "perfect_crystal's_ballistic_conductance_per_fOhm_m2": {"lower grain": 1.28, "upper grain": 1.23}, "percent_of_channels_reflected": {"lower grain": 52.4, "upper grain": 50.7}, "percent_that_must_reflect_for_want_of_a_channel_at_the_same_wavevector_of_this_cell": {"lower grain": 9.0, "upper grain": 5.0}, "change_in_the_resistance_on_every_other_k_point_percent": -1.0}, "LAK": {"specific_resistance_fOhm_m2": 0.915, "conductance_per_fOhm_m2": 0.5674, "perfect_crystal's_ballistic_conductance_per_fOhm_m2": {"lower grain": 1.21, "upper grain": 1.15}, "percent_of_channels_reflected": {"lower grain": 53.0, "upper grain": 50.8}, "percent_that_must_reflect_for_want_of_a_channel_at_the_same_wavevector_of_this_cell": {"lower grain": 10.0, "upper grain": 6.0}, "change_in_the_resistance_on_every_other_k_point_percent": -2.2}}, "its_range_across_methods_as_percent_of_their_mean": 7.6, "resistivity_that_one_such_boundary_across_a_line_every_10_nm_would_add_uOhm_cm": {"r²SCAN": 8.76, "PBEsol": 8.48, "LAK": 9.15}, "resistance_over_that_of_a_wall_that_scatters_every_electron_at_random": {"r²SCAN": 1.1, "PBEsol": 1.1, "LAK": 1.1}, "copper_by_the_same_methods": {"of": "the same boundary", "specific_resistance_fOhm_m2": {"r²SCAN": 0.124, "PBEsol": 0.124, "LAK": 0.127}, "this_one's_over_that": {"r²SCAN": 7.1, "PBEsol": 6.8, "LAK": 7.2}}, "another_form_of_this_boundary": {"about": "In r²SCAN, the highest form on which one of the searches ended, as the relaxation's mesh ranked them.", "energy_J_m2": 1.42, "specific_resistance_fOhm_m2": 0.944}, "the_boundary": {"about": "In r²SCAN, against the perfect crystal with as many atoms. An atom is disturbed if its dozen or so nearest neighbours lie, as a root mean square, over 0.27 Å from their places on either side.", "repeat's_area_A2": 59.6, "excess_volume_A3_per_A2": 0.15, "disturbed_atoms_per_nm2": 33.6, "thickness_of_their_layer_A": 6.4, "change_in_pairs_within_3.8_A_per_nm2": {"Mo–Mo": -13.4}, "shortest_distances_A": {"Mo–Mo": {"here": 2.46, "in_the_bulk": 2.73}}, "roomiest_hole's_distance_to_its_atoms_A": {"here": 2.11, "in_the_bulk": 1.76}}, "structure": {"repeat_in_the_plane_A": [[7.0453, 0.0, 0.0], [-2.8181, 8.4544, 0.0]], "lower_crystal": {"fills_the_heights_below_A": 0.0, "vectors_A": [[1.4091, 2.8181, 0.0], [-2.8181, 1.4091, 0.0], [0.7045, -2.1136, 1.5754]], "atoms_A": [["Mo", 4.579, 0.352, -0.788]]}, "atoms_between_A": [["Mo", -0.359, 8.1, 0.784], ["Mo", 1.055, 3.873, 0.786], ["Mo", 2.461, 6.695, 0.787], ["Mo", 3.872, 2.463, 0.789], ["Mo", -1.766, 5.281, 0.792], ["Mo", -0.355, 1.057, 0.793], ["Mo", -2.465, 7.398, 2.354], ["Mo", -1.062, 3.169, 2.36], ["Mo", 0.355, 5.985, 2.362], ["Mo", 1.761, 1.766, 2.368], ["Mo", 4.581, 0.352, 2.372], ["Mo", 3.17, 4.58, 2.372], ["Mo", -0.359, 8.103, 3.919], ["Mo", -0.357, 1.054, 3.935], ["Mo", -1.766, 5.284, 3.938], ["Mo", 3.874, 2.465, 3.94], ["Mo", 2.455, 6.691, 3.944], ["Mo", 1.056, 3.873, 3.944], ["Mo", -2.473, 7.398, 5.483], ["Mo", -1.062, 3.168, 5.494], ["Mo", 0.368, 5.98, 5.504], ["Mo", 3.168, 4.577, 5.514], ["Mo", 1.75, 1.773, 5.523], ["Mo", 4.588, 0.359, 5.547], ["Mo", -0.349, 8.098, 6.965], ["Mo", 5.269, 5.274, 7.058], ["Mo", 6.669, 1.05, 7.063], ["Mo", 1.087, 3.89, 7.086], ["Mo", 3.845, 2.444, 7.123], ["Mo", 2.445, 6.699, 7.129], ["Mo", -2.25, 7.449, 8.479], ["Mo", -0.943, 3.224, 8.479], ["Mo", 3.136, 4.58, 8.644], ["Mo", 0.31, 5.97, 8.733], ["Mo", 1.678, 1.747, 8.742], ["Mo", 3.724, 0.066, 9.33], ["Mo", 2.905, 6.916, 10.009], ["Mo", 4.303, 2.551, 10.02], ["Mo", 6.542, 1.027, 10.367], ["Mo", 5.151, 5.225, 10.37], ["Mo", 0.204, 3.595, 10.906], ["Mo", -1.204, 7.822, 10.922], ["Mo", 0.882, 6.139, 11.438], ["Mo", 2.268, 1.957, 11.454], ["Mo", 3.009, 4.531, 11.956], ["Mo", 4.4, 0.296, 12.006], ["Mo", 5.131, 2.887, 12.512], ["Mo", 3.711, 7.109, 12.519], ["Mo", 0.181, 1.232, 13.014], ["Mo", -1.22, 5.469, 13.02], ["Mo", -0.519, 8.045, 13.531], ["Mo", 0.89, 3.821, 13.531], ["Mo", 1.595, 6.398, 14.074], ["Mo", 2.994, 2.178, 14.083], ["Mo", 3.707, 4.753, 14.581], ["Mo", 5.11, 0.535, 14.596], ["Mo", 5.826, 3.111, 15.116], ["Mo", 4.41, 7.345, 15.125], ["Mo", -0.522, 5.7, 15.645], ["Mo", 0.894, 1.469, 15.646]], "upper_crystal": {"fills_the_heights_above_A": 15.908, "vectors_A": [[1.409, -4.2272, 0.0], [7.0453, 0.0, 0.0], [2.1136, -1.6439, 0.5251]], "atoms_A": [["Mo", 1.595, 4.053, 16.171]]}}, "notes_on_the_results": {"doubts": ["In r²SCAN another form, within 0.01 J/m² of this one, resists 8% more."]}, "run_times": ["r²SCAN relaxation of the bulk, in our DFT code (1 atoms): 6 s on 16 vCPUs (AMD EPYC).", "search for the boundary's low forms, on the learned potentials NEP89, PET-MAD-XS and PET-MAD, 3 runs: 1,831 to 1,846 s each on 32 vCPUs (Intel Xeon).", "r²SCAN relaxation of a form of the boundary, in our DFT code, 5 runs (110 to 120 atoms): 12 to 19 s each on one H100.", "r²SCAN single points of the grains' perfect crystals, in our DFT code, 2 runs (1 atoms): 9 to 21 s each on one H100.", "r²SCAN single point of the bicrystal, in our DFT code, 2 runs (120 atoms): 53 to 57 s each on one H100.", "PBEsol relaxation of the bulk, in our DFT code (1 atoms): 7 s on 16 vCPUs (AMD EPYC).", "PBEsol single point of the bicrystal, in our DFT code (120 atoms): 36 s on one H100.", "PBEsol single points of the grains' perfect crystals, in our DFT code (1 atoms): 11 s on one H100.", "RPBE relaxation of the bulk, in our DFT code (1 atoms): 9 s on 16 vCPUs (AMD EPYC).", "RPBE single point of the bicrystal, in our DFT code (120 atoms): 35 s on one H100.", "RPBE single points of the grains' perfect crystals, in our DFT code (1 atoms): 11 s on one H100.", "r²SCAN transmission in our DFT code, 2 runs (178 to 182 atoms): 94 to 97 s each on one H100.", "PBEsol transmission in our DFT code (178 atoms): 83 s on one H100.", "LAK transmission in our DFT code (178 atoms): 105 s on one H100."]}